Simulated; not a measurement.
{"property": "hyperfine couplings of a paramagnetic defect, as ESR and ENDOR would see them", "host": "bixbyite Y₂O₃", "formula": "Y2O3", "defect": "Al on a site of Y", "symbol": "Al_Y", "charge": -1, "spin_S": "1/2", "lies_on": "site 2 of Y's 2 kinds (6 O at a mean 2.28 Å in the crystal)", "method": "Every coupling is calculated by DFT, and not measured, in the plane-wave PAW program VASP 6.6.1 (a patched build), with the tensors as in Szász, Hornos, Marsman and Gali (Phys. Rev. B 88, 075202). Each is under its method's name: the screened hybrid HSE06; DD-PBE0, an unscreened hybrid with a share of 1/ε∞ = 0.267 of exact exchange (with ε∞ from r²SCAN in our DFT code); the meta-GGA r²SCAN; or the GGA PBEsol. With less exact exchange a trapped carrier tends to spread further. The cell has 160 sites, on r²SCAN's lattice from our DFT code, with the Γ point alone, a cutoff of 400 eV and the PAW files Al_GW, O and Y_sv. The starting structure and the spin came from an earlier search over sites, shapes and spins, in r²SCAN and HSE06 in our DFT code. HSE06 relaxed it at that spin, aiming at forces under 0.05 eV/Å. Each method was then made self-consistent at that one structure and spin, from HSE06's orbitals. The contact term includes VASP's perturbative term for the core's polarisation at O, which VASP finds with a GGA's potential in every method. It leaves out the frozen core's polarisation at Al and Y. The calculation is scalar-relativistic, with no spin–orbit coupling, and so has no g shift and no orbital term. It has no vibrations either. Nuclear spins, moments and abundances are from EasySpin's table, after Stone (IAEA INDC(NDS)-0658 and 0650).", "lab_check": "Couplings of a host's own d metal, or of a guest like it, with spin in its d shell are hardly checked, and may be as poor as those of other transition metals. For transition-metal guests' own nuclei, the method missed its check against 28 measured couplings: HSE06's median error in a coupling's size was 39%, with 8 within 30%. DD-PBE0's was 39%, r²SCAN's 51% and PBEsol's 48%. Even the 16 d³ and d⁵ ions of V to Fe, which have little orbital moment, were all too small in size in HSE06, by 30 to 57%. The 5 d⁷ and d⁸ ions of Co, Ni and Cu, whose orbital term is left out, were all too large, by 15 to 216%. For nuclei other than transition-metal guests' own, the method passed its check against 73 measured couplings of 45 centres: HSE06's median error in a coupling's size was 7%, with 65 within 30%. DD-PBE0's was 7%, r²SCAN's 10% and PBEsol's 19%. HSE06's median error in 16 measured quadrupole couplings' sizes was 8%, and 58 of 71 centres had the point group of their source's model. Signs weren't checked, and many of the measured values were read from abstracts or from others' tables. Another 8 measured centres have no finished calculation.", "known_error": "In tests in HSE06 on a few centres, the largest coupling of the atom with the most spin changed by up to 7% in a cell twice as large (5 centres, in SiC, AlN, Si₃N₄ and HfO₂), by up to 3% with a higher cutoff and finer grids (9 centres), and by under 1% when relaxed further (10). In the first two of those tests, weaker couplings changed by up to 11% and 6%. All of those were at the Γ point. For five more centres in smaller cells of InGaZnO₄, In₂O₃ and ZnO, three of them at a mean-value point, the higher cutoff and finer grids changed none by over 4%. In narrower gaps the spin reaches further, and the errors are larger: for Se⁺ in Si, in PBEsol, 512 sites on a mesh changed the nearest Si's coupling by about 20%, and a weaker one by over a factor of two. Each PAW file was tested on a few small radicals or free ions, against all-electron X2C in PySCF in the same functional, with the coupling's operator by our own code. Each isotope below has VASP's error in a for the worst test with s-like spin, and for the worst with pure p or d spin, whose a comes from polarisation alone, where there was such a test. Those errors are percentages of the all-electron HSE06 value, and a positive one lies on the side away from zero. With p or d spin, much of r²SCAN's and PBEsol's difference from HSE06 in a is this error in the core's treatment, so b and the atoms' spins compare the functionals more fairly. The field gradients weren't tested in that way. Quadrupole couplings of B, Zn, Ga, Ge and In may be somewhat off. Searching 61 defects again, with three times the random moves, found a lower state at 7 of their 183 stable charges (4%).", "definitions": "Couplings are for H = S·A·I, with the state's whole spin S, and include the sign of the isotope's magnetic moment. The isotropic part a is the contact term. The axial part b is half of the dipolar principal value of largest size, so an axial tensor has a + 2b along its axis and a − b across it. At g = 2, 28.0 MHz splits a line by 1 mT. Vzz is the electric field gradient's principal value of largest size, and η is |Vxx − Vyy|/|Vzz|. In the methods other than HSE06, b and Vzz are from the principal values whose axes lie nearest to HSE06's. An atom's spin is the net spin, in electrons, of all the space that is nearer to it than to any other atom, so a vacancy's is shared among its neighbours. The parts by angular momentum are those within its PAW sphere, which misses much of a diffuse orbital and can take in some of a neighbour's. Places are in Å from the defect's middle. They and the axes are in the Cartesian frame of the primitive cell below. A small v is a vacancy.", "notes": ["Spin lies in the d shell of Y. Except in high-spin d⁵ and octahedral d³, the missing orbital term can change its couplings by up to a factor of three, or even their sign.", "The quadrupole coupling of Al may be somewhat too small, through its PAW file."], "structure_in_HSE06": {"in_words": "One Al lies on a 6-fold site of Y, with 4 O at 1.85 to 1.89 Å.", "atoms_as_element_x_y_z_spin": ["Al 0.00 0.00 0.00 0.00", "O -0.84 -1.16 -1.17 0.04", "O 1.20 0.96 -1.04 0.00", "O 1.18 -0.97 1.05 0.00", "O -0.86 1.12 1.26 0.00", "O -1.66 1.64 -1.48 0.00", "O -1.72 -1.74 1.50 0.00", "Y -2.46 -0.05 -2.68 0.20"]}, "spin_on_all_atoms_by_element": {"HSE06": {"Al": 0.0, "O": 0.38, "Y": 0.62}, "DD-PBE0": {"Al": 0.0, "O": 0.38, "Y": 0.61}, "r²SCAN": {"Al": 0.0, "O": 0.38, "Y": 0.61}, "PBEsol": {"Al": 0.01, "O": 0.4, "Y": 0.6}}, "isotopes": {"²⁷Al": {"I": "5/2", "γ/2π_MHz/T": 11.103, "Q_barn": 0.1466, "natural_abundance_percent": 100.0, "tests_on_radicals": {"with s-like spin": {"all_electron_a_in_HSE06_MHz": 640, "VASP's_error_percent": {"HSE06": -1, "r²SCAN": -5, "PBEsol": 0}}, "with pure p spin": {"all_electron_a_in_HSE06_MHz": -118, "VASP's_error_percent": {"HSE06": 4, "r²SCAN": 11, "PBEsol": -4}}, "VASP's_error_in_b_in_HSE06_percent": 0}}, "⁸⁹Y": {"I": "1/2", "γ/2π_MHz/T": -2.095, "natural_abundance_percent": 100.0, "tests_on_radicals": {"with pure d spin": "none", "with s-like spin": {"all_electron_a_in_HSE06_MHz": -782, "VASP's_error_percent": {"HSE06": 3, "r²SCAN": 4, "PBEsol": 3}}, "VASP's_error_in_b_in_HSE06_percent": 8}}, "¹⁷O": {"I": "5/2", "γ/2π_MHz/T": -5.774, "Q_barn": -0.0256, "natural_abundance_percent": 0.038, "tests_on_radicals": {"with s-like spin": {"all_electron_a_in_HSE06_MHz": -275, "VASP's_error_percent": {"HSE06": 3, "r²SCAN": 15, "PBEsol": 6}}, "with pure p spin": {"all_electron_a_in_HSE06_MHz": -58.8, "VASP's_error_percent": {"HSE06": 5, "r²SCAN": 69, "PBEsol": 19}}, "VASP's_error_in_b_in_HSE06_percent": 2}}}, "about_the_shells": "No symmetry was imposed on the runs. The approximate point group has those of the crystal's operations that keep the nearby atoms within 0.07 Å (0.2 Å in a flexible network, if its bonds match), and the main spins and their couplings within 15%, in HSE06 or on a mesh if one was run. Spins and tensors are averaged over it, since the supercell and its k-point often have less symmetry than the defect. Where they split like nuclei by more than that, the group found is too low. A shell is the nuclei of one element that lie about as far from the defect's middle and whose principal values match within about 5% of the largest, by symmetry or by chance. Its values are their mean, and its place, neighbours and axis are those of one of them. Only the defect's own atoms, those with the most spin and the most strongly coupled are given, and none that lies nearly as close to the defect's image in the next cell. The values are for one frozen structure, whose spin can be gathered on fewer atoms than ESR finds. A real centre that hops or tunnels between like distortions shows their average, and one on another of the host's sites may differ.", "approximate_point_group": "C1", "shells": [{"nucleus": "²⁷Al", "count": 1, "role": "the defect's own", "place_Å": "0.00 0.00 0.00", "from_the_nearest_atom_with_the_most_spin_Å": 3.64, "neighbours": "4 O at 1.85 to 1.89 Å", "spin_on_each_atom": {"HSE06": 0.004, "DD-PBE0": 0.004, "r²SCAN": 0.004, "PBEsol": 0.005}, "spin_in_its_sphere_in_HSE06": {"s": 0.002, "p": 0.001}, "isotropic_a_MHz": {"HSE06": 19.0, "DD-PBE0": 18.5, "r²SCAN": 19.9, "PBEsol": 27.3}, "axial_b_MHz": {"HSE06": 0.52, "DD-PBE0": 0.53, "r²SCAN": 0.54, "PBEsol": 0.46}, "principal_values_in_HSE06_MHz": [20.1, 18.6, 18.4], "axis_of_b_in_HSE06": "0.60 0.63 0.49", "quadrupole_coupling_eQVzz/h_MHz": {"HSE06": -4.61, "DD-PBE0": -4.63, "r²SCAN": -4.34, "PBEsol": -4.28}, "η_in_HSE06": 0.43}, {"nucleus": "⁸⁹Y", "count": 1, "role": "the one with the most spin in HSE06", "place_Å": "-2.46 -0.05 -2.68", "neighbours": "6 O at 2.22 to 2.47 Å", "spin_on_each_atom": {"HSE06": 0.205, "DD-PBE0": 0.204, "r²SCAN": 0.204, "PBEsol": 0.188}, "spin_in_its_sphere_in_HSE06": {"s": 0.014, "p": 0.027, "d": 0.097, "f": 0.003}, "isotropic_a_MHz": {"HSE06": -60.3, "DD-PBE0": -60.5, "r²SCAN": -59.9, "PBEsol": -63.4}, "axial_b_MHz": {"HSE06": -3.11, "DD-PBE0": -3.2, "r²SCAN": -3.23, "PBEsol": -2.76}, "principal_values_in_HSE06_MHz": [-66.6, -57.6, -56.8], "axis_of_b_in_HSE06": "-0.55 0.73 0.40"}, {"nucleus": "⁸⁹Y", "count": 1, "place_Å": "0.01 -2.91 -2.69", "from_the_nearest_atom_with_the_most_spin_Å": 3.77, "neighbours": "6 O at 2.22 to 2.47 Å", "spin_on_each_atom": {"HSE06": 0.185, "DD-PBE0": 0.186, "r²SCAN": 0.181, "PBEsol": 0.165}, "spin_in_its_sphere_in_HSE06": {"s": 0.011, "p": 0.033, "d": 0.079, "f": 0.004}, "isotropic_a_MHz": {"HSE06": -49.1, "DD-PBE0": -49.5, "r²SCAN": -46.9, "PBEsol": -49.5}, "axial_b_MHz": {"HSE06": -4.29, "DD-PBE0": -4.37, "r²SCAN": -4.57, "PBEsol": -3.78}, "principal_values_in_HSE06_MHz": [-57.7, -45.7, -44.0], "axis_of_b_in_HSE06": "0.67 -0.55 0.50"}, {"nucleus": "¹⁷O", "count": 1, "place_Å": "-1.57 -3.92 -4.04", "from_the_nearest_atom_with_the_most_spin_Å": 4.2, "neighbours": "4 Y at 2.22 to 2.31 Å", "spin_on_each_atom": {"HSE06": 0.068, "DD-PBE0": 0.069, "r²SCAN": 0.066, "PBEsol": 0.06}, "spin_in_its_sphere_in_HSE06": {"s": 0.002, "p": 0.013}, "isotropic_a_MHz": {"HSE06": -17.8, "DD-PBE0": -18.3, "r²SCAN": -19.7, "PBEsol": -15.9}, "core's_part_of_a_in_HSE06_MHz": 2.08, "axial_b_MHz": {"HSE06": -3.54, "DD-PBE0": -3.64, "r²SCAN": -3.85, "PBEsol": -2.94}, "principal_values_in_HSE06_MHz": [-24.9, -14.7, -14.0], "axis_of_b_in_HSE06": "0.06 1.00 -0.01", "quadrupole_coupling_eQVzz/h_MHz": {"HSE06": -0.96, "DD-PBE0": -0.97, "r²SCAN": -1.03, "PBEsol": -0.96}, "η_in_HSE06": 0.74}, {"nucleus": "¹⁷O", "count": 1, "place_Å": "-0.84 -1.16 -1.17", "from_the_nearest_atom_with_the_most_spin_Å": 2.47, "neighbours": "1 Al at 1.85 Å and 3 Y at 2.42 to 2.47 Å", "spin_on_each_atom": {"HSE06": 0.042, "DD-PBE0": 0.042, "r²SCAN": 0.041, "PBEsol": 0.037}, "spin_in_its_sphere_in_HSE06": {"s": 0.002, "p": 0.008}, "isotropic_a_MHz": {"HSE06": -20.2, "DD-PBE0": -20.5, "r²SCAN": -21.4, "PBEsol": -20.5}, "core's_part_of_a_in_HSE06_MHz": 1.02, "axial_b_MHz": {"HSE06": -2.16, "DD-PBE0": -2.24, "r²SCAN": -2.45, "PBEsol": -1.62}, "principal_values_in_HSE06_MHz": [-24.6, -18.3, -17.8], "axis_of_b_in_HSE06": "0.13 0.02 0.99", "quadrupole_coupling_eQVzz/h_MHz": {"HSE06": -2.47, "DD-PBE0": -2.46, "r²SCAN": -2.3, "PBEsol": -2.25}, "η_in_HSE06": 0.46}, {"nucleus": "¹⁷O", "count": 1, "place_Å": "-3.71 -1.51 -4.06", "from_the_nearest_atom_with_the_most_spin_Å": 2.37, "neighbours": "4 Y at 2.21 to 2.37 Å", "spin_on_each_atom": {"HSE06": 0.056, "DD-PBE0": 0.057, "r²SCAN": 0.054, "PBEsol": 0.049}, "spin_in_its_sphere_in_HSE06": {"s": 0.002, "p": 0.011}, "isotropic_a_MHz": {"HSE06": -16.0, "DD-PBE0": -16.4, "r²SCAN": -17.6, "PBEsol": -14.8}, "core's_part_of_a_in_HSE06_MHz": 1.67, "axial_b_MHz": {"HSE06": -2.77, "DD-PBE0": -2.86, "r²SCAN": -3.09, "PBEsol": -2.19}, "principal_values_in_HSE06_MHz": [-21.6, -13.4, -13.1], "axis_of_b_in_HSE06": "0.98 -0.17 0.12", "quadrupole_coupling_eQVzz/h_MHz": {"HSE06": -0.83, "DD-PBE0": -0.85, "r²SCAN": -0.9, "PBEsol": -0.79}, "η_in_HSE06": 0.12}, {"nucleus": "¹⁷O", "count": 1, "place_Å": "1.32 -1.41 -3.68", "from_the_nearest_atom_with_the_most_spin_Å": 4.14, "neighbours": "4 Y at 2.21 to 2.28 Å", "spin_on_each_atom": {"HSE06": 0.063, "DD-PBE0": 0.064, "r²SCAN": 0.062, "PBEsol": 0.055}, "spin_in_its_sphere_in_HSE06": {"s": 0.002, "p": 0.011}, "isotropic_a_MHz": {"HSE06": -14.9, "DD-PBE0": -15.3, "r²SCAN": -16.7, "PBEsol": -13.1}, "core's_part_of_a_in_HSE06_MHz": 1.76, "axial_b_MHz": {"HSE06": -2.96, "DD-PBE0": -3.06, "r²SCAN": -3.31, "PBEsol": -2.35}, "principal_values_in_HSE06_MHz": [-20.9, -12.2, -11.8], "axis_of_b_in_HSE06": "0.98 0.05 0.19", "quadrupole_coupling_eQVzz/h_MHz": {"HSE06": -0.84, "DD-PBE0": -0.85, "r²SCAN": -0.9, "PBEsol": -0.83}, "η_in_HSE06": 0.95}, {"nucleus": "⁸⁹Y", "count": 1, "place_Å": "0.37 -0.08 -5.26", "from_the_nearest_atom_with_the_most_spin_Å": 3.83, "neighbours": "6 O at 2.22 to 2.38 Å", "spin_on_each_atom": {"HSE06": 0.097, "DD-PBE0": 0.097, "r²SCAN": 0.095, "PBEsol": 0.09}, "spin_in_its_sphere_in_HSE06": {"s": 0.004, "p": 0.014, "d": 0.044, "f": 0.004}, "isotropic_a_MHz": {"HSE06": -15.0, "DD-PBE0": -15.1, "r²SCAN": -12.6, "PBEsol": -17.5}, "axial_b_MHz": {"HSE06": -1.95, "DD-PBE0": -1.98, "r²SCAN": -2.06, "PBEsol": -1.75}, "principal_values_in_HSE06_MHz": [-18.9, -13.4, -12.7], "axis_of_b_in_HSE06": "0.49 0.66 -0.57"}], "agreement_between_methods": {"about": "Each is against HSE06. The overlap is 1 − Σ|s − s′|/Σ(|s| + |s′|) over all atoms, and is 1 where their spins are the same. The counts and the mean are over the shells above that have a principal value of 5 MHz or more in HSE06, and the mean is of the changes' sizes, in the principal value whose axis lies nearest to that of HSE06's largest. DD-PBE0 has nearly HSE06's share of exact exchange in this host, so their agreement is little test.", "DD-PBE0": {"overlap_of_the_atoms'_spins": 1.0, "shells_with_the_same_sign_of_a": "8 of 8", "same_strongest_shell": true, "mean_change_in_the_largest_principal_value_percent": 2}, "r²SCAN": {"overlap_of_the_atoms'_spins": 0.98, "shells_with_the_same_sign_of_a": "8 of 8", "same_strongest_shell": true, "mean_change_in_the_largest_principal_value_percent": 7}, "PBEsol": {"overlap_of_the_atoms'_spins": 0.91, "shells_with_the_same_sign_of_a": "8 of 8", "same_strongest_shell": true, "mean_change_in_the_largest_principal_value_percent": 12}}, "host_crystal": {"space_group": "Ia-3", "primitive_cell_Å": ["5.3045 5.3045 5.3045", "5.3045 -5.3045 -5.3045", "-5.3045 5.3045 -5.3045"], "supercell_matrix": [[-1, 1, 0], [0, -1, 1], [1, 2, 1]], "nearest_image_Å": 15}, "run_times": ["a rough start in PBEsol or PBEsol+U, an HSE06 relaxation, and the couplings in HSE06 and then in the three other methods, in VASP (160 atoms): 3,141 s on 32 vCPUs (Intel Xeon)."]}